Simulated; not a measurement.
{"formula": "Y3Ru2Ir", "space_group": "P4/mmm", "property": "orbital make-up of the electronic states", "method": {"name": "r²SCAN, with Löwdin's projections of the states", "program": "our DFT code", "known_error": "In our tests on 61 crystals, our DFT code and VASP agreed within 0.05 eV on a centre and 1 point on a share nine times in ten, but another choice of orbitals often changes a share by 10 to 60% of itself, and typically moves a centre by 0.1 eV, or by 0.3 for an early metal's d and 0.7 for a metal's p."}, "notes": ["Our DFT code projects the states on free atoms' orbitals, made orthogonal by Löwdin's method, and our own script averages over energy, so counts and shares are approximate.", "A shell's centre is the mean energy of the middle 80% of its filled states, over all its element's atoms, and its marks are the means around their 10% and 90% points. Its count includes its share of the bonds, so a formally empty shell has one too.", "Energies are from the Fermi level, and states are counted down to −12 eV, or −17 for Y 4d. A shell may have gaps between its marks, so its centre is a mean and needn't be a level. Weight in a distant band can pull a mark far out, and the centre too.", "Densities of states are of both spins, and are converged to about 5%, except beside narrow peaks and in dips. Those at the Fermi level are averaged over about 0.1 eV, so beside a steep edge they take in its tail.", "The rest of the states lies in shells that aren't named, such as most elements' outer s, or in no orbital, as between the atoms. Most metals' empty p shells aren't projected on, so their neighbours' counts and shares take in part of that weight.", "The d shell of Y is wide enough to take in part of the neighbours' states, so its weight in the filled states and at the Fermi level can be too high.", "These states are calculated without spin–orbit coupling, which would split Ir 5d."], "values": {"filled_shells": {"Y 4d": {"electrons_per_atom": 2.0, "centre_eV": -2.02, "lower_mark_eV": -3.5, "upper_mark_eV": -0.5}, "Ru 4d": {"electrons_per_atom": 7.5, "centre_eV": -1.4, "lower_mark_eV": -2.6, "upper_mark_eV": -0.5}, "Ir 5d": {"electrons_per_atom": 8.1, "centre_eV": -2.37, "lower_mark_eV": -3.4, "upper_mark_eV": -1.1}}, "states_at_the_fermi_level_per_eV_per_atom": 0.5, "mean_states_per_eV_per_atom_in_ranges_from_the_fermi_level": {"−1.5 to 0 eV": 1.48, "−0.3 to 0 eV": 0.64, "0 to 0.3 eV": 0.46, "0 to 1.5 eV": 0.37}, "shares_at_the_fermi_level_percent": {"Ru 4d": 34, "Y 4d": 30, "Ir 5d": 13, "the rest": 22}, "states_at_the_fermi_level_per_eV_per_atom_of_its_element": {"Y 4d": 0.3, "Ru 4d": 0.51, "Ir 5d": 0.4}}, "structure": {"cell": {"a": 3.4, "c": 10.178}, "sites": [["Y", "1a", 0, 0, 0], ["Y", "2g", 0, 0, 0.3309], ["Ru", "2h", 0.5, 0.5, 0.1666], ["Ir", "1d", 0.5, 0.5, 0.5]], "relaxed_in": "r²SCAN", "starting_structure": "a calculated one from the Alexandria database"}, "ground_state": {"method": "r²SCAN", "program": "our DFT code", "energy_above_hull_meV_per_atom": 52, "magnetic_order": "none"}, "notes_on_the_results": {"notes": ["Within 1.5 eV of the Fermi level the density of states, per eV and atom and averaged over about 0.1 eV, is highest (2.04) at −1.40 eV. Within 1.5 eV of the Fermi level it is lowest (0.22) at +0.90 eV."]}, "run_times": {"this_property": ["Our DFT code, r²SCAN single point with density of states (6 atoms, 400 k-points, 2,527-point k-mesh for the density of states): 34 s on 4 vCPUs (AMD EPYC)."]}}